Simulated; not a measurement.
{"formula": "KOs2O6", "space_group": "P4_122", "property": "relaxed structure and ground state", "method": {"name": "HSEsol", "program": "dft", "in_general": "The crystal is relaxed with density functional theory in a plane-wave PAW code, using HSEsol, a hybrid of PBEsol with a quarter of exact exchange at short range, with spin. DFT starts from a learned potential's guess (PET-MAD or PET-OMat) where that lies near the starting structure, and from the starting structure too where the guess goes far. A few collinear magnetic orders are tried wherever a moment survives, and the relaxation keeps the starting symmetry unless such an order lowers it. All this is at 0 K, for perfectly ordered crystals, without zero-point energy, spin–orbit coupling, a Hubbard U or long-range dispersion forces. Here r²SCAN relaxes each crystal first and searches its magnetic orders. HSEsol then relaxes it again on a coarser k-mesh, and its energy is corrected to the usual mesh by the change that r²SCAN shows between the two. In HSE06, where we tested it, that leaves an error of about 2 meV per atom in an insulator, and up to 20 in a metal. Where both functionals give a crystal no moments and a gap of over 0.15 eV, and r²SCAN shows that the coarser mesh displaces its structure, that is corrected in the same way.", "caveats": ["HSEsol keeps HSE06's screening length, which HSE06's authors chose partly by its agreement with 13 solids' measured band gaps."]}, "notes": ["HSEsol began from r²SCAN's result, and ran on a coarser k-mesh. Its energy is corrected to the usual mesh by the change that r²SCAN shows between the two, which in a metal leaves it uncertain by 5 to 20 meV per atom."], "caution": "Some of these results are doubtful; see the notes after them.", "values": {"volume_Å3_per_atom": 13.95, "density_g_per_cm3": 6.82, "formation_energy_eV_per_atom": -1.134, "band_gap_eV": 0.0, "magnetic_order": "ferrimagnetic", "net_spin_moment_μB_per_formula_unit": 0.31, "largest_atomic_spin_moment_μB": 1.0}, "structure": {"cell": {"a": 7.081, "c": 10.018}, "sites": [["K", "4c", 0.2397, 0.2397, 0.375], ["Os", "4a", 0, 0.2474, 0], ["Os", "4b", 0.5, 0.2528, 0], ["O", "4c", 0.5533, 0.5533, 0.375], ["O", "4c", 0.9487, 0.9487, 0.375], ["O", "8d", 0.0663, 0.4358, 0.8749], ["O", "8d", 0.2482, 0.2496, 0.6833]], "relaxed_in": "HSEsol", "starting_structure": "a measured one from the Crystallography Open Database", "before_relaxation": {"space_group": "Fd-3m", "origin_choice": 2, "cell": {"a": 10.086}, "sites": [["K", "8a", 0.125, 0.125, 0.125], ["Os", "16d", 0.5, 0.5, 0.5], ["O", "48f", 0.436, 0.125, 0.125]]}}, "measured": ["Measured at an unlisted temperature, in space group Fd-3m: a = 10.086 Å (Journal of Solid State Chemistry 179, 336, 2006; COD 1529026). The relaxed volume is 2.1% smaller. The relaxed crystal is less symmetric than the measured one: its atoms are displaced by up to 0.10 Å. The measured crystal has half as many atoms in its primitive cell."], "notes_on_the_results": {"notes": ["Relaxed KOs₂O₆: space group P4_122, 36 atoms in the primitive cell, 13.95 Å³ per atom, 6.82 g/cm³", "The crystal began in space group Fd-3m with 18 atoms in the primitive cell, and lost some of that symmetry.", "Neighbours: K has 18 O at 2.91 to 3.67 Å. Os1 and Os2 have 6 O at 1.88 to 1.90 Å [OsO₆ octahedron, angles 86 to 93°]. O1, O2 and O3 have 2 Os at 1.88 to 1.90 Å (135 to 142° apart) and 1 K at 2.91 to 3.16 Å. O4 has 2 Os at 1.89 Å (139° apart) and 2 K at 3.09 and 3.50 Å. The shortest Os–Os distance is 3.52 Å.", "Formation energy: −1.134 eV per atom, from bcc K (space group Im-3m), hcp Os (space group P6_3/mmc) and O₂ molecules.", "Magnetism: undecided, since HSEsol can't rank its best parallel and opposed orders. The results here are for the one that is ferrimagnetic, with a net moment of 0.31 μB per formula unit (μ₀M = 0.029 T). Spins are parallel out to 3.52 Å, and opposed in all of the Os1–Os2 pairs at 3.54 Å and in all at 3.56 Å. The pairs that O bridges at over 140° are Os–O–Os at 3.56 Å (142°), all opposed. The moments within atomic spheres, whose radii are about 0.4 of each atom's shortest bond and so grow with it, are Os1 1.00, Os2 −0.85, O2 0.08 μB. r²SCAN searched the magnetic orders from six collinear starts, and its best with opposed spins was then relaxed in HSEsol, as were parallel spins. In HSEsol it lies 74 meV per Os below them, give or take 90 on these k-meshes, which is too little to rank them. The order that can't be ranked against this one has a net moment. In r²SCAN itself, the best order with opposed spins lies 57 meV per Os below parallel spins.", "r²SCAN had relaxed the crystal to 14.26 Å³ per atom.", "Band gap (HSEsol): none, so it is a metal. The run keeps the crystal's symmetry, so it would miss a gap that needs orbitals or charges to order."], "on_the_method": {"caveats": ["Its ground state is ferrimagnetic by opposed spins, unequal in size or number, on sites that are all alike in the starting structure."]}}, "run_times": {"this_calculation": ["r²SCAN single point, 12 runs: from 6 s (18 atoms, 4×4×4 k-mesh, light settings) to 29 s (36 atoms, 16 k-points, spin-polarised) on 4 vCPUs (AMD EPYC), summing to 2.8 min.", "r²SCAN single point, 11 runs (36 atoms): from 8 s (32 k-points, spin-polarised, light settings) to 90 s (245 k-points, spin-polarised) on 16 vCPUs, summing to 6.8 min.", "r²SCAN relaxation, 7 runs: from 7 s (18 atoms, 6×6×6 k-mesh, spin-polarised, 4 steps) to 1.7 min (36 atoms, 72 k-points, spin-polarised, 7 steps) on 16 vCPUs, summing to 5.0 min.", "r²SCAN single point (36 atoms, 32 k-points, spin-polarised, light settings): 3.7 min on 16 vCPUs (Intel Xeon).", "r²SCAN+U single point, 16 runs (18 atoms): from 4 s (4×4×4 k-mesh, light settings) to 19 s (4×4×4 k-mesh, spin-polarised) on 4 vCPUs (AMD EPYC), summing to 2.7 min.", "r²SCAN+U single point, 4 runs (spin-polarised): from 8 s to 24 s (both of those: 18 atoms, 7×7×7 k-mesh) on 16 vCPUs (Intel Xeon), summing to 61 s.", "r²SCAN+U search for the lowest filling of the orbitals, 2 runs (18 atoms, 2×2×2 k-mesh, spin-polarised, light settings): 8 to 78 s each on 4 vCPUs (AMD EPYC).", "HSEsol single point, 5 runs (36 atoms, 16 k-points, spin-polarised): 3.3 to 24 min each on 32 vCPUs, summing to 79 min.", "HSEsol single point, 2 runs (36 atoms, 16 k-points): 4.0 to 4.4 min each on 16 vCPUs (AMD EPYC).", "PBEsol+U single point, 10 runs (36 atoms, 4 k-points, spin-polarised): 7 to 12 s each on 4 vCPUs (AMD EPYC), summing to 94 s.", "PBEsol+U search for the lowest filling of the orbitals, 2 runs (36 atoms, 4 k-points, spin-polarised, light settings): 64 s to 4.0 min each on 4 vCPUs (AMD EPYC).", "HSEsol relaxation, 2 runs (36 atoms, 16 k-points, spin-polarised): 20 min (5 steps) and 42 min (8 steps) on 32 vCPUs (AMD EPYC).", "HSEsol relaxation (36 atoms, 16 k-points, 5 steps): 15 min on 16 vCPUs (AMD EPYC).", "Together these used 87 vCPU-hours."]}}